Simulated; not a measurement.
{"formula": "MgCoCr4O8", "space_group": "I-4m2", "property": "lattice thermal conductivity", "of": {"temperature_K": 300}, "method": {"name": "the phonons' Boltzmann equation with three-phonon, four-phonon and isotope scattering but none by spins, and wave-like tunnelling between branches, on forces from r²SCAN+U", "program": "The DFT code, phono3py 4.13 and FourPhonon 1.3, with our own scripts for the force constants", "known_error": "In our test of r²SCAN near 300 K on 44 crystals that are bonded in three dimensions, it lay typically 13% above single crystals' measured values and 50% above polycrystals', and one in ten was off by a factor of 2. None of those was a metal or a magnet, or held hydrogen."}, "notes": ["The conductivity is a mean over directions, for the perfect lattice as it is at 0 K, whether or not that survives to this temperature.", "The force constants were fitted to the forces in 50 randomly displaced supercells, with Born charges found by perturbation theory with PBEsol+U, on the crystal as relaxed in that, with a U of 3.32 eV on Co and 2.8 eV on Cr.", "The strongest bonds set the cubic forces' share, which says little of a loosely held atom.", "The carriers' medians are weighted by the heat that each mode carries, and that of the free path needn't be the product of the other two. These medians follow whichever modes still carry the heat, so more scattering can raise them.", "Branches are counted from the lowest at each wavevector.", "The phonons' mesh has 490 wavevectors, and a listed mode's share of the heat is that of all its equivalent wavevectors together. The modes nearest Γ also stand for the longer waves that the mesh misses, so their shares, and those of the lowest frequencies, depend on the mesh.", "The grains' walls are taken to scatter every phonon. The values by axis within one grain include tunnelling.", "The crystal is taken as perfectly ordered, and any mixing of its elements on one kind of site, as in a solid solution, would usually lower the conductivity, and greatly if their masses differ widely.", "An element's sites are numbered in the order in which the structure lists them.", "The heat capacity and the diffusivity too are the vibrations' alone.", "Wavevectors q are in the reciprocal axes of the conventional cell.", "The remaining notes are on the crystal's structure and ground state.", "In our tests on oxides, the gap in r²SCAN with a U missed measured ones by 0.5 eV on average, and was about as often too wide as too narrow.", "r²SCAN+U can choose the wrong magnetic order, or give one to a crystal that really has none."], "caution": "The crystal's structure or ground state is in some doubt; see the notes after the results.", "values": {"conductivity_W_per_m_K": 48, "conductivity_by_axis_W_per_m_K": {"a": 49, "b": 49, "c": 45}, "isotopically_pure_conductivity_W_per_m_K": 48, "conductivity_in_100_nm_grains_W_per_m_K": 16, "conductivity_by_axis_within_one_100_nm_grain_W_per_m_K": {"a": 17, "b": 17, "c": 15}, "frequency_below_which_heat_is_carried_in_100_nm_grains_cm-1": {"50%": 123, "90%": 275}, "percent_of_heat_by_the_lowest_three_branches_in_100_nm_grains": 75, "lattice_thermal_diffusivity_mm2_per_s": 17, "isochoric_heat_capacity_MJ_per_m3_K": 2.86, "heat_carriers": {"median_free_path_nm": 230, "median_speed_km_per_s": 4.2, "median_lifetime_ps": 47, "percent_of_heat_capacity_that_carries_half_the_heat": 0.85}, "frequency_below_which_heat_is_carried_cm-1": {"50%": 85, "90%": 168}, "percent_of_heat_by_frequency_cm-1": {"0 to 50": 17, "50 to 75": 25, "75 to 100": 17, "100 to 125": 17, "125 to 150": 12, "150 to 175": 3, "175 to 200": 1, "200 to 225": 2, "225 to 250": 1, "over 250": 5}, "percent_of_heat_by_branch": {"1": 27, "2": 40, "3": 23, "4": 1, "5": 0, "6": 1, "7 to 42": 7}, "modes_that_carry_the_most_heat": [{"branch": 2, "at": "q = (1/7, 0, 0)", "equivalent_wavevectors": 4, "frequency_cm-1": 37, "speed_km_per_s": 4.5, "lifetime_ps": 300, "percent_of_heat": 5.6}, {"branch": 3, "at": "q = (1/7, 0, 0)", "equivalent_wavevectors": 4, "frequency_cm-1": 66, "speed_km_per_s": 8.0, "lifetime_ps": 89, "percent_of_heat": 5.0}, {"branch": 3, "at": "q = (1/7, 0, 1/5)", "equivalent_wavevectors": 8, "frequency_cm-1": 91, "speed_km_per_s": 7.8, "lifetime_ps": 46, "percent_of_heat": 4.3}, {"branch": 2, "at": "q = (1/7, 1/7, 1/5)", "equivalent_wavevectors": 8, "frequency_cm-1": 64, "speed_km_per_s": 4.5, "lifetime_ps": 130, "percent_of_heat": 3.6}, {"branch": 1, "at": "q = (1/7, 1/7, 0)", "equivalent_wavevectors": 4, "frequency_cm-1": 51, "speed_km_per_s": 4.3, "lifetime_ps": 190, "percent_of_heat": 2.8}, {"branch": 2, "at": "q = (1/7, 0, 1/5)", "equivalent_wavevectors": 8, "frequency_cm-1": 45, "speed_km_per_s": 4.0, "lifetime_ps": 110, "percent_of_heat": 2.7}, {"branch": 2, "at": "q = (1/7, 1/7, 0)", "equivalent_wavevectors": 4, "frequency_cm-1": 54, "speed_km_per_s": 4.6, "lifetime_ps": 150, "percent_of_heat": 2.4}, {"branch": 2, "at": "q = (0, 0, 1/5)", "equivalent_wavevectors": 2, "frequency_cm-1": 35, "speed_km_per_s": 4.3, "lifetime_ps": 290, "percent_of_heat": 2.4}], "heat_capacity_weighted_anharmonic_linewidth_percent_of_frequency": 0.45, "cubic_forces_at_classical_thermal_displacements_percent_of_harmonic": 15, "four_phonon_percent_of_heat_carrying_phonons_scattering": 3, "tunnelling_percent_of_conductivity": 0}, "structure": {"cell": {"a": 5.915, "c": 8.311}, "sites": [["Mg", "2a", 0, 0, 0], ["Co", "2c", 0, 0.5, 0.25], ["Cr", "8i", 0.2504, 0, 0.3743], ["O", "8i", 0.2263, 0, 0.6139], ["O", "8i", 0.2734, 0, 0.1347]], "relaxed_in": "r²SCAN+U (U = 2.3 eV on Co and 1 eV on Cr)", "starting_structure": "a calculated one from the Open Quantum Materials Database"}, "ground_state": {"method": "r²SCAN+U", "program": "dft", "energy_above_hull_meV_per_atom": 1, "magnetic_order": "antiferromagnetic"}, "notes_on_the_results": {"notes": ["The forces are those of the antiferromagnetic state that was calculated, at 0 K. Its spins or orbitals then have less symmetry than the crystal, so the fit averages the force constants over their domains, and misses the harmonic forces by 3.9%. Heat that the spins carry is left out, and so is their scattering of phonons. That scattering would lower the lattice's part, above all where the spins are disordered. In our test at 300 K, MnF₂, MnO and MnTe, and NiO and Fe₂O₃ with a U, came out at 0.7 to 1.4 times their measured conductivities, but Cr₂O₃ at 3.4 times.", "The conductivity would be 3% higher without four-phonon scattering, and unchanged in the relaxation-time approximation.", "Our own correction for the longest sound waves, which phono3py's mesh samples poorly, gives 16% of the conductivity.", "By the fitted force constants, the lowest optical mode at Γ is 199 cm⁻¹, moving the atoms mostly perpendicular to c, with 66% of its kinetic energy on Co, 22% on Cr and 12% on O; and the lowest mode of the waves that double the cell, at q = (1/2, 0, 1/2), is 111 cm⁻¹, moving the atoms mostly perpendicular to c, with 52% of its kinetic energy on Cr, 30% on O (16% on O1 and 14% on O2) and 16% on Co. A mode can be low because its atoms are heavy, so these shares needn't show which atom is held most loosely.", "A separate calculation of its harmonic spectrum, by frozen waves, found no imaginary mode at its own wavevectors.", "The remaining notes are on the crystal's structure and ground state.", "The crystal's structure is within 0.1 Å of space group F-43m.", "In rougher runs, whose k-points may differ, another magnetic order lies only 0.5 meV per Co or Cr atom above the one that is given, and has a gap in r²SCAN+U that is about 0.3 eV narrower.", "In its magnetic order, a distortion strains the crystal by up to 0.4% and shifts atoms by up to 0.01 Å, which is averaged out in the structure that is given."]}, "run_times": {"this_property": ["Drawing of randomly displaced supercells: 3 s on 4 vCPUs (AMD EPYC).", "r²SCAN+U single point, 54 runs (spin-polarised): from 17 s (84 atoms, 2 k-points) to 2.3 min (140 atoms, 6 k-points) on 16 vCPUs (AMD EPYC), summing to 63 min.", "PBEsol+U single point, 2 runs (28 atoms, 32 k-points, spin-polarised): 24 to 27 s each on 4 vCPUs (AMD EPYC).", "PBEsol+U single point (28 atoms, 192 k-points, spin-polarised): 34 s on 16 vCPUs (AMD EPYC).", "PBEsol+U search for the lowest filling of the orbitals (28 atoms, 15 k-points, spin-polarised, light settings): 63 s on 4 vCPUs (AMD EPYC).", "PBEsol+U relaxation (28 atoms, 32 k-points, spin-polarised, 5 steps): 19 s on 16 vCPUs (AMD EPYC).", "PBEsol+U single point with band energies, 3 runs (28 atoms, 192 k-points, spin-polarised): from 40 s (bands at 43 k-points) to 54 s (bands at 87 k-points) on 16 vCPUs (AMD EPYC), summing to 2.3 min.", "PBEsol+U DFPT permittivity and Born charges with their ground state (28 atoms, 64 k-points, further k-points of its own for the field's response, spin-polarised): 62 s on 16 vCPUs (AMD EPYC).", "phono3py and FourPhonon, phonon Boltzmann transport with three-phonon scattering and randomly sampled four-phonon processes, after a fit of force constants to given forces (14 atoms, 490 three-phonon q-points): 3.3 min on 16 vCPUs (AMD EPYC).", "Together these used 19 vCPU-hours."]}}